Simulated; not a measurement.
{"formula": "Sr2Zn3O5", "space_group": "Immm", "property": "phonon spectrum", "method": {"name": "harmonic phonons by finite displacements in r²SCAN", "program": "Our DFT code for the forces and phonopy 4.13 for the interpolation, with our own scripts for the force constants and sums", "known_error": "In our tests of r²SCAN, 11 of 136 crystals with a measured structure had an imaginary mode, and in 7 crystals whose lowest mode was at 20i to 73i cm⁻¹, VASP's lay within 9 cm⁻¹ of it."}, "notes": ["The force constants are from frozen waves at 5 distinct wavevectors, on a superlattice that is at least 6 Å across.", "The LO–TO splitting is from Born charges and ε∞ found by perturbation theory in our DFT code with r²SCAN.", "The optical frequencies at Γ are without the shift of the longitudinal modes.", "The zone's boundary is listed only where a wave doubles the cell.", "The dispersion's lines are in the reciprocal axes of the conventional cell, and run from Γ up to the wave that doubles the primitive cell. A point with * is interpolated, which is least sure for the lowest branches, and can make a real mode imaginary. At ζ = 0 the longitudinal modes have their shift for that direction. On a superlattice under 10 Å across, a low mode with * can be off by half or more, as one was in our test of HfVGe.", "A negative frequency is an imaginary one.", "Wavevectors q are in the reciprocal axes of the conventional cell.", "The remaining notes are on the crystal's structure and ground state.", "The gap of an oxide of Zn, Cd, In or tetravalent Sn in r²SCAN is often half the real one."], "caution": "Some of these results are doubtful; see the notes after them.", "values": {"has_imaginary_modes": true, "most_imaginary_frequency_cm-1": -49, "most_imaginary_at": "q = (0, 0, 1)", "highest_frequency_cm-1": 648, "optical_frequencies_at_gamma_cm-1": [-30, 69, 82, 106, 114, 118, 130, 159, 163, 166, 166, 193, 196, 217, 232, 236, 268, 321, 326, 330, 359, 413, 427, 455, 500, 581, 610], "highest_longitudinal_frequency_at_gamma_cm-1": 648, "frequencies_at_zone_boundary_cm-1": {"q = (0, 0, 1)": [-49, 43, 45, 62, 72, 92, 109, 117, 122, 129, 130, 156, 163, 175, 192, 198, 205, 233, 252, 264, 321, 334, 357, 412, 427, 434, 471, 500, 612, 647], "q = (0, 1/2, 1/2)": [80, 91, 94, 106, 109, 116, 121, 123, 137, 142, 159, 171, 182, 196, 197, 202, 218, 231, 250, 254, 305, 323, 379, 380, 418, 455, 459, 506, 600, 605], "q = (1/2, 1/2, 0)": [87, 107, 117, 133, 136, 141, 141, 147, 156, 163, 163, 195, 201, 204, 231, 235, 242, 269, 271, 274, 282, 307, 333, 351, 363, 386, 507, 527, 585, 589], "q = (1/2, 0, 1/2)": [97, 99, 102, 115, 120, 127, 143, 148, 153, 154, 166, 199, 202, 215, 220, 244, 253, 287, 300, 326, 337, 351, 363, 400, 425, 427, 481, 482, 564, 575]}, "dispersion_cm-1": {"(ζ, 0, 0)": {"ζ = 0": [0, 0, 0, 23, 69, 83, 106, 114, 118, 141, 159, 163, 166, 166, 193, 196, 217, 236, 268, 272, 326, 330, 359, 413, 427, 455, 480, 500, 581, 610], "ζ = 1/2*": [97, 99, 101, 115, 121, 127, 138, 152, 153, 154, 166, 200, 201, 215, 219, 248, 249, 287, 301, 327, 337, 351, 363, 400, 425, 427, 481, 483, 564, 575], "ζ = 1": [-49, 43, 45, 62, 72, 92, 109, 117, 122, 129, 130, 156, 163, 175, 192, 198, 205, 233, 252, 264, 321, 334, 357, 412, 427, 434, 471, 500, 612, 647]}, "(0, ζ, 0)": {"ζ = 0": [-30, 0, 0, 0, 69, 82, 106, 117, 118, 130, 159, 163, 166, 166, 193, 217, 232, 236, 268, 300, 321, 330, 359, 397, 427, 455, 500, 513, 581, 610], "ζ = 1/2*": [80, 91, 94, 106, 111, 116, 121, 123, 137, 140, 159, 175, 182, 195, 196, 200, 222, 224, 250, 264, 298, 325, 379, 379, 421, 451, 461, 507, 600, 605], "ζ = 1": [-49, 43, 45, 62, 72, 92, 109, 117, 122, 129, 130, 156, 163, 175, 192, 198, 205, 233, 252, 264, 321, 334, 357, 412, 427, 434, 471, 500, 612, 647]}, "(0, 0, ζ)": {"ζ = 0": [-30, 0, 0, 0, 69, 82, 106, 114, 118, 130, 159, 163, 166, 181, 193, 196, 217, 232, 238, 268, 321, 326, 359, 413, 427, 432, 474, 500, 610, 648], "ζ = 1/2*": [-41, 23, 36, 59, 61, 88, 91, 120, 124, 130, 149, 157, 163, 188, 192, 196, 200, 232, 255, 260, 321, 330, 358, 412, 427, 433, 473, 500, 611, 648], "ζ = 1": [-49, 43, 45, 62, 72, 92, 109, 117, 122, 129, 130, 156, 163, 175, 192, 198, 205, 233, 252, 264, 321, 334, 357, 412, 427, 434, 471, 500, 612, 647]}}, "density_of_states": {"bin_width_cm-1": 40, "percent_of_modes": [0, 3, 13, 17, 11, 13, 8, 4, 7, 6, 4, 3, 5, 0, 5, 2, 0], "percent_imaginary": "<0.1"}, "mean_frequency_cm-1": null, "zero_point_energy_meV_per_atom": null, "vibrational_entropy_J_per_K_mol_atoms": null, "isochoric_heat_capacity_J_per_K_mol_atoms": null}, "structure": {"cell": {"a": 3.361, "b": 4.2, "c": 18.297}, "sites": [["Sr", "4i", 0, 0, 0.3932], ["Zn", "2a", 0, 0, 0], ["Zn", "4i", 0, 0, 0.2146], ["O", "2d", 0.5, 0, 0.5], ["O", "4i", 0, 0, 0.1061], ["O", "4j", 0.5, 0, 0.2777]], "relaxed_in": "r²SCAN", "starting_structure": "a calculated one from the Open Quantum Materials Database"}, "ground_state": {"method": "r²SCAN", "program": "our DFT code", "energy_above_hull_meV_per_atom": 82, "magnetic_order": "none"}, "notes_on_the_results": {"notes": ["There are imaginary modes at 2 of the 5 wavevectors that were calculated. The lowest calculated mode is 49i cm⁻¹ at the zone-boundary point q = (0, 0, 1). It has 97% of its kinetic energy on O, and moves the atoms mostly along a. O moves furthest. So the crystal would distort at 0 K, unless zero-point motion prevents it. Heat can make such a structure stable, which harmonic phonons can't show.", "The sums over the modes don't count as values, since they need every mode to be real. With every imaginary mode taken as a real one of the same size, the sums over the zone give a mean frequency of 259 cm⁻¹, a zero-point energy of 48.1 meV per atom, and at 298 K an entropy of 25.5 and a heat capacity of 21.4 J/(K·mol of atoms). The lowest gap in the spectrum runs from 527 to 564 cm⁻¹."]}, "run_times": {"this_property": ["Our DFT code, r²SCAN single point (10 atoms, 480 k-points): 24 s on 4 vCPUs (AMD EPYC).", "Our DFT code, r²SCAN single point, 49 runs: from 14 s (10 atoms, 480 k-points) to 42 s (20 atoms, 240 k-points) on 16 vCPUs (AMD EPYC), summing to 22 min.", "Our DFT code, r²SCAN DFPT permittivity and Born charges with their ground state (10 atoms, 128 k-points, further k-points of its own for the field's response): 34 s on 16 vCPUs (AMD EPYC).", "phonopy, phonon spectrum and thermal properties from given force constants (10 atoms): 3 s on 4 vCPUs (AMD EPYC).", "phonopy, phonon density of states from given force constants (10 atoms): 3 s on 4 vCPUs (AMD EPYC).", "phonopy, phonon dispersion from given force constants (10 atoms): 1 s on 4 vCPUs (AMD EPYC).", "Together these used 6.1 vCPU-hours."]}}